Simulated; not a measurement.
{"formula": "RbLiZnBr4", "space_group": "P2_1/m", "property": "relaxed structure and formation energy", "method": {"name": "r²SCAN+rVV10", "program": "dft"}, "notes": ["The hull is built from a list of measured and predicted phases of these elements, in the same method. Most of those were relaxed by a learned potential and then loosely by DFT, which in a few left the potential's cell as it was.", "A label such as Br1 counts that element's sites, in the structure's order.", "The formation energy is relative to bcc Rb, bcc Li, hcp Zn and solid Br₂.", "Our list of phases has no other structure of this formula, so none was compared.", "The gap of a halide in r²SCAN+rVV10 is typically 25 to 35% too narrow, by our tests."], "values": {"formation_energy_eV_per_atom": -1.498, "energy_above_hull_meV_per_atom": 29, "cohesive_energy_eV_per_atom": 2.94, "band_gap_eV": 4.05, "gap_is_direct": true, "least_direct_gap_eV": 4.05, "density_g_per_cm3": 3.81, "volume_Å3_per_atom": 29.71, "magnetic_order": "none", "dimensions_of_bonding": 3, "is_polar": false, "nearest_neighbours_Å": {"Zn–Br": 2.37, "Li–Br": 2.51, "Rb–Br": 3.38}, "neighbours": {"Rb": "9 Br at 3.38 to 3.81 Å", "Li": "4 Br (1 at 2.51, 2 at 2.57 and 1 at 2.62 Å) [LiBr₄, with angles of 92, 96, 102 and 129°]", "Zn": "4 Br (1 at 2.37, 2 at 2.41 and 1 at 2.47 Å) [ZnBr₄ tetrahedron, angles 101 to 120°]", "Br1": "1 Zn at 2.37 Å, 1 Li at 2.51 Å and 1 Rb at 3.38 Å", "Br2": "1 Zn at 2.47 Å, 1 Li at 2.62 Å and 4 Rb (1 at 3.49, 1 at 3.67 and 2 at 3.81 Å)", "Br3": "1 Zn at 2.41 Å, 1 Li at 2.57 Å and 2 Rb at 3.55 and 3.63 Å"}, "shortest_distances_of_other_pairs_Å": {"Li–Zn": 3.16, "Rb–Zn": 3.9, "Rb–Li": 4.0}, "lowest_mixture_of_other_formulas": [{"formula": "Li2ZnBr4", "space_group": "Pnma", "share_of_atoms": 0.5, "formation_energy_eV_per_atom": -1.426, "structure_is_from": "the Materials Project"}, {"formula": "Rb2ZnBr4", "space_group": "P2_1/m", "share_of_atoms": 0.5, "formation_energy_eV_per_atom": -1.627, "structure_is_by_analogy": true}], "energy_above_that_mixture_meV_per_atom": 29}, "structure": {"cell": {"a": 6.363, "b": 7.482, "c": 9.094, "beta": 106.09}, "sites": [["Rb", "2e", 0.237, 0.25, 0.0771], ["Li", "2e", 0.3009, 0.25, 0.6518], ["Zn", "2e", 0.8141, 0.25, 0.6737], ["Br", "2e", 0.5092, 0.25, 0.4538], ["Br", "2e", 0.6464, 0.25, 0.8884], ["Br", "4f", 0.0644, 0.0018, 0.7203]], "relaxed_in": "r²SCAN+rVV10", "before_relaxation": {"source": "a calculated one from the Alexandria database", "space_group": "P2_1/m", "cell": {"a": 6.498, "b": 8.27, "c": 9.334, "beta": 104.73}, "sites": [["Rb", "2e", 0.2273, 0.25, 0.0955], ["Li", "2e", 0.3045, 0.25, 0.6778], ["Zn", "2e", 0.8089, 0.25, 0.6905], ["Br", "2e", 0.5071, 0.25, 0.4787], ["Br", "2e", 0.6391, 0.25, 0.9019], ["Br", "4f", 0.0572, 0.0231, 0.7291]]}}, "notes_on_the_results": {"notes": ["DFT reaches this structure both by itself and after a learned potential has taken the relaxation's first steps. No distortion of lower symmetry was looked for, except any that an order of spins or orbitals brings, so the crystal may be unstable against one.", "Through its 4 Br, Li shares edges with 2 Zn. Through its 4 Br, Zn shares edges with 2 Li. That count leaves out Rb.", "No moments survive from a start with parallel spins.", "The band gap is direct, at Γ. The valence bands are as high at the zone-boundary point k = (0, 0, 0.5), to within 0.01 eV. Here k is in the reciprocal axes of the conventional cell."], "on_the_method": {"known_error": "On compounds with a large volume per atom in our tests, it missed measured formation enthalpies by 0.06 eV per atom and volumes by 1.7% on average. Its competing phases and elements may have used any of our builds. Put on one zero, their energies agreed within 0.13 meV per atom in nine of ten, but about one magnetic run in fifty ended in another state."}}, "run_times": {"relaxation_and_ground_state": ["The learned potential PET-MAD, first guess at the structure, which DFT may not use (14 atoms): 13 s on 4 vCPUs (Intel Xeon).", "r²SCAN+rVV10 single point, 2 runs (14 atoms, 24 k-points, spin-polarised): 21 to 24 s each on 4 vCPUs (Intel Xeon).", "r²SCAN+rVV10 single point (14 atoms, 90 k-points): 11 s on 16 vCPUs (Intel Xeon).", "r²SCAN+rVV10 relaxation, 3 runs (14 atoms): from 7 s (24 k-points, 6 steps) to 12 s (12 k-points, 6 steps) on 16 vCPUs (Intel Xeon), summing to 26 s.", "r²SCAN+rVV10 single point with band energies, 2 runs (14 atoms, 24 k-points): 8 s (bands at 20 k-points) and 9 s (bands at 71 k-points) on 16 vCPUs (Intel Xeon).", "Together these used 18 vCPU-minutes."]}}